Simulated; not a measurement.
{"formula": "Pb3Pa2Se8", "space_group": "C2/m", "property": "orbital make-up of the electronic states", "method": {"name": "r²SCAN+rVV10, with Löwdin's projections of the states", "program": "our DFT code", "known_error": "In our tests on 61 crystals, our DFT code and VASP agreed within 0.05 eV on a centre and 1 point on a share nine times in ten, but another choice of orbitals often changes a share by 10 to 60% of itself, and typically moves a centre by 0.1 eV, or by 0.3 for an early metal's d and 0.7 for a metal's p."}, "notes": ["Our DFT code projects the states on free atoms' orbitals, made orthogonal by Löwdin's method, and our own script averages over energy, so counts and shares are approximate.", "A shell's centre is the mean energy of the middle 80% of its filled states, over all its element's atoms, and its marks are the means around their 10% and 90% points. Its count includes its share of the bonds, so a formally empty shell has one too.", "Energies are from the valence-band top, and states are counted down to −12 eV, or −17 for Pb 6s, Pb 6p, Pa 6d and Se 4p. A shell may have gaps between its marks, so its centre is a mean and needn't be a level. Weight in a distant band can pull a mark far out, and the centre too.", "In reality the 5f states of Pa are much changed by spin–orbit coupling and by correlation, which are left out, so their figures are only a rough guide.", "The shares of the highest filled and the lowest empty state are means over any states that are degenerate with them. Those within 0.3 eV can differ, since a flatter band nearby can outweigh that state.", "The rest of the states lies in shells that aren't named, such as most elements' outer s, or in no orbital, as between the atoms. Most metals' empty p shells aren't projected on, so their neighbours' counts and shares take in part of that weight.", "The d shell of Pa is wide enough to take in part of the neighbours' states, so its weight in the filled states can be too high.", "These states are calculated without spin–orbit coupling, which would split Pb 6p and Se 4p, and could mix or swap the make-up of the band edges.", "The remaining notes are on the crystal's structure and ground state.", "Few compounds of Pa have been made, so a missing competing phase is likelier than usual.", "The ground state's two gaps alone don't show whether spin–orbit coupling has inverted the bands.", "Without spin–orbit coupling, the gap in r²SCAN+rVV10 of a compound of Pb, Bi or Po can be far wider than the real one, as it is in PbTe and Bi₂Te₃.", "With spin–orbit coupling a gap in r²SCAN+rVV10 is usually too narrow, unless the bands are inverted, so it needn't be nearer the real one than the gap without."], "structure": {"cell": {"a": 14.749, "b": 8.49, "c": 6.87, "beta": 108.21}, "sites": [["Pb", "2a", 0, 0, 0], ["Pb", "4h", 0, 0.2583, 0.5], ["Pa", "4i", 0.2555, 0, 0.5187], ["Se", "4i", 0.1368, 0, 0.7471], ["Se", "4i", 0.3638, 0, 0.27], ["Se", "8j", 0.1432, 0.2379, 0.2623]], "relaxed_in": "r²SCAN+rVV10", "starting_structure": "a calculated one from the Alexandria database"}, "values": {"filled_shells": {"Pb 6s": {"electrons_per_atom": 1.9, "centre_eV": -7.0, "lower_mark_eV": -9.4, "upper_mark_eV": -1.1}, "Pb 6p": {"electrons_per_atom": 1.6, "centre_eV": null, "lower_mark_eV": null, "upper_mark_eV": -1.5}, "Pa 6d": {"electrons_per_atom": 2.7, "centre_eV": null, "lower_mark_eV": null, "upper_mark_eV": -1.2}, "Pa 5f": {"electrons_per_atom": 1.7, "centre_eV": -1.31, "lower_mark_eV": -2.6, "upper_mark_eV": -0.4}, "Se 4p": {"electrons_per_atom": 4.4, "centre_eV": -2.06, "lower_mark_eV": -3.8, "upper_mark_eV": -0.7}}, "shares_within_0.3_eV_of_the_valence_band_top_percent": {"Se 4p": 59, "Pa 5f": 17, "Pb 6s": 15, "Pa 6d": 6, "Pb 6p": 1, "the rest": 1}, "shares_within_0.3_eV_of_the_conduction_band_bottom_percent": {"Pa 5f": 91, "Pb 6p": 3, "Pa 6d": 3, "Se 4p": 2, "the rest": 1}, "shares_of_the_highest_filled_state_percent": {"Se 4p": 54, "Pa 5f": 28, "Pb 6s": 16, "Pb 6p": 1, "the rest": 2}, "shares_of_the_lowest_empty_state_percent": {"Pa 5f": 92, "Pb 6p": 6, "Se 4p": 1, "the rest": 1}}, "ground_state": {"method": "r²SCAN+rVV10", "program": "our DFT code", "energy_above_hull_meV_per_atom": 74, "magnetic_order": "none"}, "notes_on_the_results": {"notes": ["Part of Pb 6p lies far down, among the s bands, which pull its lower mark down to −11.9 eV, and can pull its centre too, which comes out at −3.75 eV, so neither is given as a value.", "Part of Pa 6d lies far down, among the s bands, which pull its lower mark down to −12.4 eV, and can pull its centre too, which comes out at −4.04 eV, so neither is given as a value."]}, "run_times": {"this_property": ["Our DFT code, r²SCAN+rVV10 single point with density of states (13 atoms, 80 k-points, 576-point k-mesh for the density of states): 96 s on 16 vCPUs (Intel Xeon)."]}}